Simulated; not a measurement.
{"material": "amorphous SiO₂/largely crystalline HfO₂ with an oxide layer of 50% Al and 50% Mg, at 3.6×10¹⁴ cations/cm²", "family": "thinner and thicker dipole layers between amorphous silica and largely crystalline hafnia", "design": {"dopant": "Mg", "codopant": "Al", "share": 50, "cations": 4}, "added_cations_1e14_per_cm2": {"Al": 1.81, "Mg": 1.81}, "method": "Learned potentials made this structure. NEP89 quenched the two films, and PET-MAD relaxed them, and then, with every mass set to 25 u, melted the middle of the stack at 5000 K, held it at 3200 K for 4.5 ps, cooled it to 1400 K in 9 ps and then to 100 K, and relaxed it. r²SCAN at 500 eV (PAW, Γ point, dipole correction) then relaxed it for up to 12 steps, towards 0.12 eV/Å. Atoms tagged 0 stayed where the potentials put them, and those tagged 2 moved as one body. The undoped stacks' and crystalline oxides' values were calculated beforehand in the DFT code, with the same PAW files. A threshold shift is the vacuum step of a blank, which is the same stack with a layer of HfO₂, less this stack's. The blank's layer has as many cations as this one. What HSE06 adds to the blank is taken from a blank with eight. No cell was tested for whether bonds still join the silica to the hafnia.", "check_against_measurements": "At this dose the method failed its check. With La, Al and Y, mean shifts from the blank were 0.165 V off, where predicting no shift gives 0.166, though the three came out in the measured order. From the stack with no layer, which wasn't the check's zero, they were 0.05 V off. The measured values were interpolated or scaled from other doses, and the other elements and quantities are unchecked at this one. Measured with Al alone, in other stacks: +40 mV for each 10¹⁴/cm² (Suarez-Segovia et al., IEEE Electron Device Letters), and +0.12 V for 0.56 nm of its oxide (Zheng et al., IEEE Transactions on Electron Devices, 2022). Measured with Mg alone, in other stacks: −0.2 V (Ritzenthaler et al., ICICDT 2015) and −0.5 V (Sato et al., VLSI Symposium 2008), both at unknown doses.", "limits": "There is no silicon channel, gate metal or fixed charge, and the layer was put at the interface by hand. The potentials have no explicit long-range electrostatics. PET-MAD's energies favour large dipoles more than r²SCAN's do, so it probably exaggerates differences between layers. The slab's free faces can set its gap. The melt's height is fixed by an assumed volume for each oxide, which the added thickness mostly repeats.", "note": "This is one small glass. Its step scatters from glass to glass by 0.6 to 1.2 V, depending on the layer, so only the mean of many is a prediction. A state's shares are as the DFT code divides it among the atoms, and another division would give other shares.", "zero_of_the_shifts": "The blank only adds HfO₂ to HfO₂, which should shift nothing, yet its vacuum step lies 0.21 ± 0.05 V from that of the stack with no layer, for an unknown cause. So the zero of these shifts is unsure by about that much, and those from the blank were mostly more negative than the measured ones. This layer's mean shift is negative from the blank and positive from the stack with no layer, so the calculation doesn't show which way it moves a threshold.", "threshold_shift_of_all_cells_V": {"mean": -0.054, "standard_error": 0.075, "cells": 126, "mean_from_the_stack_with_no_layer": 0.156}, "r2SCAN": {"vacuum_step_hafnia_less_silica_eV": -1.167, "slab_gap_eV": 3.951, "highest_filled_state_shares": {"Si": 0.0, "O": 0.95, "Hf": 0.05, "Mg": 0.0, "Al": 0.0}, "lowest_empty_state_shares": {"Si": 0.02, "O": 0.4, "Hf": 0.57, "Mg": 0.0, "Al": 0.01}, "threshold_shift_V": -0.806, "largest_force_left_eV_per_angstrom": 0.112, "dopants": {"Al": {"effective_coordination_number": 3.98, "oxygen_bond_angstrom": 1.771, "share_of_its_oxygens_on_Si": 0.75, "share_of_its_oxygens_on_Hf": 0.25}, "Mg": {"effective_coordination_number": 4.44, "oxygen_bond_angstrom": 2.014, "share_of_its_oxygens_on_Si": 0.33, "share_of_its_oxygens_on_Hf": 0.67}}, "Si_O_Si_bridges": 41, "oxygens_on_one_Si": 14, "O_O_bonds": 0}, "structure_from_the_learned_potentials": {"cell_angstrom": [10.5, 10.5, 27.0], "elements": "Si O O O O O Si Si Si O O Si O O O O Si O Si O O Si Si O O O Si O O Si O O Si Si O Si O Si O O Si Si Si O O O O O Si O O O O O O O O O Si O O O Si O Si O Si O O O Si O Hf Hf Hf O O O O O O O O O O O O Hf Hf Hf O O Hf Hf Hf O Hf Hf O Hf Hf O O O O O Hf O O O Hf Hf O Hf O O O Hf O Hf O O O O O O O O Hf O O O O O O Hf Hf Hf O Hf O O O O Mg O Mg O Al Al O O O", "tags": "111000101110100101011000000101000111100011001001010100101011011010010101222211222112211111121122212121211122111121112212211112222212212122211122111111111", "positions_angstrom": [[9.204, 5.794, 11.049], [8.797, 5.254, 9.636], [5.359, 9.682, 10.105], [1.648, 9.165, 5.409], [3.771, 7.743, 5.031], [7.476, 1.032, 5.672], [3.479, 1.477, 12.346], [8.667, 5.42, 8.085], [6.605, 4.556, 12.147], [2.292, 0.501, 11.666], [5.323, 5.51, 12.33], [5.131, 8.196, 5.818], [9.366, 9.139, 14.043], [7.151, 5.95, 7.965], [3.136, 3.356, 6.974], [7.758, 9.548, 12.121], [9.757, 3.975, 6.062], [8.037, 5.406, 12.121], [4.71, 3.02, 6.946], [4.17, 2.249, 11.027], [1.783, 4.234, 9.256], [0.182, 9.459, 6.025], [2.316, 7.725, 5.727], [6.136, 0.165, 7.694], [9.752, 8.157, 5.687], [8.655, 4.036, 7.251], [6.038, 0.501, 6.134], [0.852, 2.63, 11.163], [9.465, 2.635, 5.257], [1.358, 4.147, 10.844], [4.958, 1.707, 6.008], [1.26, 6.576, 5.308], [10.224, 6.617, 5.872], [5.181, 8.129, 10.536], [6.047, 6.906, 14.32], [5.475, 2.544, 10.076], [7.878, 0.979, 13.758], [5.891, 5.716, 6.976], [1.317, 1.88, 8.276], [0.708, 3.971, 6.78], [6.55, 10.444, 9.228], [4.888, 6.815, 13.202], [0.189, 0.71, 8.434], [9.818, 6.382, 7.444], [10.166, 0.568, 12.455], [0.458, 9.828, 7.6], [9.933, 0.17, 5.309], [6.573, 1.352, 10.031], [9.016, 1.282, 6.025], [2.403, 4.785, 11.877], [6.062, 6.858, 5.802], [0.146, 0.352, 9.994], [9.345, 1.273, 7.646], [4.539, 5.926, 7.868], [3.867, 7.558, 9.755], [2.402, 7.455, 7.337], [9.222, 7.41, 11.372], [9.585, 5.311, 5.134], [0.774, 1.014, 11.342], [3.367, 6.819, 13.663], [4.741, 8.423, 7.388], [9.707, 7.294, 18.327], [8.845, 10.365, 13.107], [5.104, 2.772, 8.49], [8.399, 3.851, 14.388], [5.697, 9.625, 5.311], [1.774, 3.389, 7.845], [0.099, 5.098, 11.258], [5.662, 4.224, 6.376], [6.615, 7.424, 10.409], [3.788, 7.325, 8.144], [7.923, 9.617, 9.363], [4.419, 4.493, 21.529], [7.919, 9.745, 21.548], [6.168, 1.828, 20.433], [7.919, 0.713, 20.155], [2.525, 4.338, 17.628], [9.731, 4.512, 18.316], [6.17, 8.451, 21.917], [4.42, 3.24, 19.945], [7.922, 8.494, 19.962], [6.076, 7.714, 17.879], [6.974, 3.675, 13.492], [6.166, 5.64, 21.962], [6.165, 0.394, 21.969], [0.855, 6.777, 16.355], [2.334, 9.517, 17.294], [4.075, 8.451, 17.864], [6.945, 9.316, 16.681], [4.43, 3.326, 17.748], [7.518, 5.154, 17.251], [4.419, 0.712, 20.147], [1.084, 3.099, 14.531], [9.154, 7.2, 13.74], [4.418, 9.747, 21.544], [0.918, 0.714, 20.148], [0.918, 4.494, 21.535], [6.516, 1.39, 15.178], [4.421, 8.492, 19.961], [6.19, 6.36, 16.288], [7.917, 4.492, 21.533], [4.177, 7.292, 16.234], [2.668, 0.397, 21.965], [8.621, 5.447, 14.792], [6.212, 2.56, 18.283], [2.64, 7.065, 18.326], [2.67, 7.082, 20.442], [9.665, 3.201, 21.908], [7.504, 0.68, 16.744], [0.091, 4.051, 16.128], [3.096, 0.734, 16.671], [2.656, 5.926, 16.394], [9.672, 8.453, 21.918], [8.094, 3.219, 17.839], [2.839, 1.875, 18.253], [4.963, 8.172, 12.199], [7.919, 5.968, 20.149], [9.668, 1.831, 20.437], [4.621, 2.05, 16.093], [9.67, 7.084, 20.443], [2.67, 5.641, 21.962], [8.03, 7.644, 16.015], [0.424, 6.652, 13.456], [9.744, 3.273, 13.719], [2.561, 2.314, 13.402], [2.67, 3.201, 21.9], [0.914, 3.24, 19.951], [9.67, 0.396, 21.969], [2.669, 1.83, 20.431], [7.918, 3.241, 19.948], [9.676, 1.967, 18.259], [9.668, 5.641, 21.963], [0.92, 5.965, 20.149], [6.244, 9.82, 14.933], [0.919, 8.491, 19.961], [0.775, 3.174, 17.789], [0.919, 9.748, 21.544], [6.169, 7.083, 20.441], [6.167, 3.199, 21.902], [9.501, 5.962, 16.921], [1.464, 1.817, 16.049], [7.851, 3.002, 15.697], [4.42, 5.966, 20.144], [2.669, 8.453, 21.915], [0.94, 8.146, 17.94], [4.696, 0.788, 13.168], [5.903, 9.817, 12.955], [4.914, 10.122, 17.173], [2.001, 5.84, 13.224], [7.973, 8.509, 10.684], [2.138, 4.803, 14.69], [4.848, 4.874, 16.603], [6.328, 3.749, 10.789]]}, "structure_after_r2SCAN": {"cell_angstrom": [10.5, 10.5, 27.0], "elements": "Si O O O O O Si Si Si O O Si O O O O Si O Si O O Si Si O O O Si O O Si O O Si Si O Si O Si O O Si Si Si O O O O O Si O O O O O O O O O Si O O O Si O Si O Si O O O Si O Hf Hf Hf O O O O O O O O O O O O Hf Hf Hf O O Hf Hf Hf O Hf Hf O Hf Hf O O O O O Hf O O O Hf Hf O Hf O O O Hf O Hf O O O O O O O O Hf O O O O O O Hf Hf Hf O Hf O O O O Mg O Mg O Al Al O O O", "tags": "111000101110100101011000000101000111100011001001010100101011011010010101222211222112211111121122212121211122111121112212211112222212212122211122111111111", "positions_angstrom": [[9.311, 5.812, 10.971], [8.833, 5.162, 9.617], [5.5, 9.685, 10.146], [1.648, 9.165, 5.409], [3.771, 7.743, 5.031], [7.476, 1.032, 5.672], [3.641, 1.404, 12.258], [8.667, 5.42, 8.085], [6.755, 4.567, 12.068], [2.459, 0.456, 11.529], [5.42, 5.437, 12.292], [5.131, 8.196, 5.818], [9.396, 9.056, 13.95], [7.151, 5.95, 7.965], [3.136, 3.356, 6.974], [7.954, 9.536, 11.929], [9.757, 3.975, 6.062], [8.123, 5.559, 12.099], [4.71, 3.02, 6.946], [4.341, 2.25, 11.008], [1.82, 4.243, 9.24], [0.182, 9.459, 6.025], [2.316, 7.725, 5.727], [6.136, 0.165, 7.694], [9.752, 8.157, 5.687], [8.655, 4.036, 7.251], [6.038, 0.501, 6.134], [1.0, 2.587, 11.148], [9.465, 2.635, 5.257], [1.426, 4.127, 10.836], [4.958, 1.707, 6.008], [1.26, 6.576, 5.308], [10.224, 6.617, 5.872], [5.294, 8.104, 10.495], [6.284, 6.801, 14.228], [5.607, 2.564, 10.033], [8.009, 0.938, 13.576], [5.891, 5.716, 6.976], [1.317, 1.88, 8.276], [0.708, 3.971, 6.78], [6.643, 10.449, 9.195], [5.043, 6.755, 13.172], [0.189, 0.71, 8.434], [9.818, 6.382, 7.444], [10.398, 0.479, 12.474], [0.458, 9.828, 7.6], [9.933, 0.17, 5.309], [6.707, 1.373, 9.964], [9.016, 1.282, 6.025], [2.454, 4.825, 11.842], [6.062, 6.858, 5.802], [0.183, 0.348, 9.991], [9.345, 1.273, 7.646], [4.539, 5.926, 7.868], [3.938, 7.582, 9.749], [2.402, 7.455, 7.337], [9.428, 7.418, 11.087], [9.585, 5.311, 5.134], [0.926, 0.971, 11.304], [3.517, 6.752, 13.654], [4.741, 8.423, 7.388], [10.032, 7.078, 18.23], [9.0, 10.299, 12.987], [5.104, 2.772, 8.49], [8.546, 3.67, 14.285], [5.697, 9.625, 5.311], [1.774, 3.389, 7.845], [0.112, 4.981, 11.25], [5.662, 4.224, 6.376], [6.726, 7.42, 10.296], [3.788, 7.325, 8.144], [8.008, 9.61, 9.212], [4.753, 4.252, 21.422], [8.253, 9.504, 21.44], [6.503, 1.587, 20.325], [8.253, 0.472, 20.048], [2.836, 4.099, 17.53], [10.062, 4.302, 18.27], [6.505, 8.21, 21.809], [4.754, 2.999, 19.837], [8.257, 8.254, 19.855], [6.435, 7.508, 17.685], [7.178, 3.601, 13.321], [6.501, 5.399, 21.855], [6.5, 0.153, 21.861], [1.187, 6.576, 16.292], [2.661, 9.298, 17.208], [4.415, 8.232, 17.746], [7.218, 9.091, 16.423], [4.732, 3.074, 17.651], [7.84, 4.96, 17.229], [4.753, 0.471, 20.04], [1.271, 2.964, 14.448], [9.138, 7.081, 13.795], [4.753, 9.506, 21.437], [1.253, 0.473, 20.041], [1.253, 4.253, 21.427], [6.718, 1.192, 15.097], [4.756, 8.251, 19.854], [6.506, 6.079, 16.172], [8.252, 4.252, 21.426], [4.504, 7.031, 16.153], [3.003, 0.156, 21.858], [8.695, 5.235, 14.771], [6.532, 2.308, 18.162], [2.979, 6.848, 18.224], [3.005, 6.842, 20.334], [10.0, 2.96, 21.8], [7.803, 0.418, 16.566], [0.314, 3.862, 16.067], [3.336, 0.518, 16.521], [2.964, 5.709, 16.33], [10.006, 8.212, 21.811], [8.4, 3.027, 17.746], [3.153, 1.618, 18.138], [5.123, 8.098, 12.16], [8.254, 5.727, 20.042], [10.002, 1.59, 20.329], [4.858, 1.839, 15.988], [10.005, 6.843, 20.335], [3.005, 5.4, 21.855], [8.406, 7.428, 15.817], [0.438, 6.533, 13.498], [9.925, 3.143, 13.655], [2.734, 2.234, 13.311], [3.004, 2.96, 21.793], [1.249, 3.0, 19.843], [10.004, 0.155, 21.862], [3.003, 1.589, 20.324], [8.253, 3.0, 19.84], [9.98, 1.75, 18.14], [10.003, 5.4, 21.855], [1.255, 5.725, 20.041], [6.503, 9.646, 14.703], [1.254, 8.25, 19.853], [1.073, 2.952, 17.704], [1.253, 9.507, 21.436], [6.504, 6.842, 20.334], [6.502, 2.958, 21.794], [9.84, 5.73, 16.852], [1.725, 1.65, 15.946], [7.997, 2.815, 15.588], [4.755, 5.725, 20.036], [3.003, 8.212, 21.807], [1.267, 7.943, 17.85], [4.826, 0.673, 13.073], [6.103, 9.81, 12.732], [5.22, 9.879, 16.954], [2.08, 5.816, 13.249], [8.133, 8.477, 10.511], [2.322, 4.67, 14.615], [5.181, 4.614, 16.497], [6.48, 3.79, 10.687]]}, "run_times": ["melt and quench of 2 cells with the learned potential PET-MAD, 64 runs (153 atoms): 1,910 to 5,342 s each on 4 vCPUs (AMD EPYC, Intel Xeon).", "r²SCAN relaxation, 128 runs (153 atoms): 105 to 599 s each on 16 vCPUs (AMD EPYC, Intel Xeon).", "HSE06 single point, 3 runs (153 atoms): 315 to 392 s each on 16 vCPUs (AMD EPYC)."]}